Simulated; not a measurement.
{"formula": "Y4C", "space_group": "P-3m1", "property": "a calculation that gave no result", "of": {"calculation": "magnetocrystalline anisotropy", "settings": {"functional": "r2SCAN", "self-consistent": false}}, "method": {"name": "magnetocrystalline anisotropy, for the crystal as relaxed in r²SCAN", "program": "dft"}, "notes": ["The remaining notes are on the crystal's structure and ground state.", "r²SCAN can give a metal moments that are too large, or that the real one lacks, and can choose the wrong order."], "caution": "The crystal's structure or ground state is in some doubt; see the notes after the results.", "structure": {"cell": {"a": 3.584, "c": 12.471}, "sites": [["Y", "2d", "1/3", "2/3", 0.1079], ["Y", "2d", "1/3", "2/3", 0.3863], ["C", "1a", 0, 0, 0]], "relaxed_in": "r²SCAN", "starting_structure": "a calculated one from the Alexandria database"}, "ground_state": {"method": "r²SCAN", "program": "dft", "energy_above_hull_meV_per_atom": 86, "magnetic_order": "ferromagnetic", "kind_of_order_is_decided_in_this_method": false}, "notes_on_the_results": {"notes": ["The anisotropy is not settled, since the spins' response to spin–orbit coupling could not be solved.", "The remaining notes are on the crystal's structure and ground state.", "The magnetic order is undecided, since the lowest states are too close to rank with confidence."]}, "run_times": {"this_calculation": ["r²SCAN single point with force-theorem magnetic anisotropy, stopped by an error (5 atoms, 324 k-points, spin-polarised): 16 s on 16 vCPUs (AMD EPYC)."]}}